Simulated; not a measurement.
{"formula": "Ba2Hg3Pd7O14", "space_group": "C2/m", "property": "Bader charges", "method": {"name": "r²SCAN, with Bader's analysis of the density", "program": "our DFT code", "known_error": "In our tests on over 100 crystals, our DFT code's and VASP's mean charges of an element differed by 0.01 e in the median, and by about 0.3 e at most, in perchlorates, where our DFT code's match a calculation with all the electrons."}, "notes": ["Sites are numbered by element in the order of the structure's list, and are given only where an element's atoms differ by 0.05 e or more.", "A Bader charge is not an oxidation state: in a salt it's usually smaller, and in an alloy it also counts how the atoms share the space.", "Our own script averages the atoms' charges, and gives any maximum of the density on a bond between two like atoms of a non-metal or metalloid to those atoms.", "Electrons between the atoms, as in an electride, count as an atom's unless the density has a maximum there.", "The values leave out spin–orbit coupling.", "The remaining notes are on the crystal's structure and ground state.", "Without a U, r²SCAN can turn an insulating oxide or halide with moments into a metal.", "r²SCAN can give a metal moments that are too large, or that the real one lacks, and can choose the wrong order."], "values": {"mean_charges_e": {"Ba": 1.65, "Hg": 0.74, "Pd": 1.09, "O": -0.94}, "charges_of_unlike_sites_e": {"Hg1": 0.81, "Hg2": 0.71, "Pd1": 0.94, "Pd2": 0.93, "Pd3": 0.95, "Pd4": 1.46, "O1": -0.97, "O2": -0.88, "O3": -1.02, "O4": -0.89, "O5": -0.96}, "mean_basin_volumes_Å3": {"Ba": 23.5, "Hg": 19.9, "Pd": 13.1, "O": 11.9}}, "structure": {"cell": {"a": 10.615, "b": 6.285, "c": 10.943, "beta": 90.62}, "sites": [["Ba", "4i", 0.4935, 0, 0.2058], ["Hg", "2a", 0, 0, 0], ["Hg", "4i", 0.1755, 0, 0.6955], ["Pd", "2c", 0, 0, 0.5], ["Pd", "4e", 0.25, 0.25, 0], ["Pd", "4f", 0.25, 0.25, 0.5], ["Pd", "4i", 0.1687, 0, 0.2786], ["O", "4i", 0.0077, 0, 0.185], ["O", "4i", 0.3128, 0, 0.401], ["O", "4i", 0.3629, 0, 0.9914], ["O", "8j", 0.0924, 0.2152, 0.3962], ["O", "8j", 0.2527, 0.2288, 0.1843]], "relaxed_in": "r²SCAN", "starting_structure": "a measured one from the Crystallography Open Database"}, "ground_state": {"method": "r²SCAN", "program": "our DFT code", "energy_above_hull_meV_per_atom": 0, "magnetic_order": "ferromagnetic"}, "run_times": {"this_property": ["Our DFT code, r²SCAN single point with Bader charges (26 atoms, 256 k-points, spin-polarised): 2.0 min on 16 vCPUs (AMD EPYC)."]}}